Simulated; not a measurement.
{"film": "borosilicate glass with four B to 15 Si", "guest": "Rh", "charge": "0", "method": "Plane-wave PAW DFT in our DFT code, at Γ, in fixed periodic cells with one added atom of the guest. Many starts were proposed by a learned potential, and r²SCAN found every structure here, with a cutoff of 330 eV, coarse grids and a held total spin. Energies are single points at those structures, with a free spin and the program's search for lower electronic states, in r²SCAN, r²SCAN+rVV10 and PBEsol at 570 eV, and in HSE06 and DD-PBE0 at 510 eV. (The cutoffs are smooth, and the program's warnings quote their upper ends, 10% higher.) Another method may prefer another site, spin or path than r²SCAN's. DD-PBE0 is PBE0 with 1/ε∞ of exact exchange, here 0.47. A full shell with a wide gap was tested for a magnetic state only in r²SCAN. There is no spin–orbit coupling, and no thermal or zero-point term. A cell's highest filled and lowest empty Kohn–Sham levels are given where they lie at the guest, shifted for its images, which can put them outside the gap.", "cells": "The film is modelled by 5 periodic cells, with no surface, which were chosen from 12 for a low energy and a wide gap. Each was built from chosen groups, with no dangling bond, by Wooten, Winer and Weaire's bond switching on our own rough springs, at a chosen 2.12 g/cm³, so its chemistry is assumed, and a deposited film has more defects. The learned potential PET-MAD-S 1.6 then relaxed each, with or without a brief anneal, and kept whichever of 40 or more local disturbances lowered it, and r²SCAN+rVV10 relaxed it to zero stress. This record uses 2 of them.", "check_against_measurements": "This film and charge haven't been checked. In the method's main check, which it missed, singly charged ions' barriers in SiO₂ and As₂Se₃ were about a quarter too low. Six looser comparisons were from 56% too low to 31% too high, and four disputed or doubtful measurements were missed by factors of 2 to 9.", "known_errors": "Cells' barriers scatter by a median 21% of their mean. A missed chain leaves a barrier too high, and a missed site too low. Searched twice as hard from another seed, 11 barriers under 2.8 eV moved by a mean of 7% (37% at worst). Higher ones are usually too high: 11 moved by a mean of 12% (39% at worst), mostly downwards. The RPA, at r²SCAN's structures, differed from 113 full shells' barriers by a mean of 4%, and VASP's r²SCAN from 14 barriers by 1%. In cells four times as large, 9 barriers at charge +1 moved by a mean of 1.4%, and 3 other saddles weren't found again. Real films have rarer and deeper traps, and other defects, than a few small cells do.", "film_alone": {"atoms_in_a_cell": {"Si": 30, "B": 8, "O": 72}, "density_g_per_cm3": 2.11, "r²SCAN_permittivity_at_Γ_as_a_median_of_three_cells": {"static": 3.62, "optical": 2.11}, "gap_at_Γ_eV": {"r²SCAN": 6.36, "r²SCAN+rVV10": 6.22, "PBEsol": 5.68, "HSE06": 7.48, "DD-PBE0": 10.54}}, "definitions": "A cell's barrier is the highest top on the lowest chain of hops found that takes the guest from its lowest site to a site at least 10 Å away, and counts from the lowest site. The search, in r²SCAN, pulled the guest from the low sites in many directions, ran elastic bands between some of them, converged the saddles that mattered, and relaxed to both sides of each. The other methods were run only at the first site and r²SCAN's one or two highest tops, so they can miss their own highest. It's that atom's own barrier, with no field and no other defect. The charge is the whole cell's, and the barrier has no correction for its images. The film's strain energy is that of its atoms as they stand, with the guest taken away, over the untouched film. Its lasting change compares the last site with the first, each emptied and relaxed. Two of the film's atoms count as bonded up to 0.33 Å over their covalent radii's sum, unless both are Si, Ge, B or P and they share two or more N, O or C neighbours. A bond is listed as broken or made only if their distance also changes by over 0.5 Å, and a metal's contacts with metals, Si or Ge aren't listed.", "this_charge's_mean_energy_over_the_stablest_at_mid-gap_eV": {"r²SCAN": 0.05, "HSE06": 0.5}, "mean_barrier_eV": {"r²SCAN": 1.06, "r²SCAN+rVV10": 1.08, "PBEsol": 1.4, "HSE06": 0.89, "DD-PBE0": 0.79}, "methods_spread_percent_of_r²SCAN's": 58, "methods_agree_on_the_cells'_order": false, "rates": {"about": "log₁₀ of the rate a second of such a move, from each method's mean barrier, with an assumed prefactor of 10¹³ a second, no field, and the film and the charge unchanged. An error of 0.2 eV is 1.5 powers of ten at 400 °C.", "100 °C": {"r²SCAN": -1.3, "r²SCAN+rVV10": -1.6, "PBEsol": -5.9, "HSE06": 1.0, "DD-PBE0": 2.3, "r²SCAN's_slowest_and_fastest_cells": [-1.3, -1.2]}, "400 °C": {"r²SCAN": 5.1, "r²SCAN+rVV10": 4.9, "PBEsol": 2.5, "HSE06": 6.3, "DD-PBE0": 7.1, "r²SCAN's_slowest_and_fastest_cells": [5.1, 5.1]}}, "by_cell": {"cell 1": {"search": "171 pulls and 9 bands met 106 sites and 28 converged saddles, in 9,980 force calls, of which the last 4,336 gained little or nothing.", "barrier_eV": {"r²SCAN": 1.05, "r²SCAN+rVV10": 1.06, "PBEsol": 1.32, "HSE06": 0.96, "DD-PBE0": 0.85}, "r²SCAN": {"lowest_site": {"film's_bonds_changed": "none", "neighbours_Å": "O 2.08, B 2.12, O 2.16", "guest's_Bader_charge_e": 0.19, "cell's_moment_μB": 1.0, "guest's_Hirshfeld_moment_μB": 0.98, "highest_filled_level": {"over_the_film's_valence_edge_eV": 3.28, "share_on_the_guest": 0.84}, "lowest_empty_level": {"over_the_film's_valence_edge_eV": 4.64, "share_on_the_guest": 0.85}, "film's_strain_energy_eV": 0.89, "atoms_within_3.6_Å_of_the_guest_xyz": "O 0.97 1.81 0.29; B 0.98 1.50 -1.14; O -1.12 -1.80 -0.41; O -0.01 2.10 -1.95; B -0.67 -2.32 -1.63; O 2.25 1.34 -1.70; Si 0.49 2.74 1.54; Si -1.65 -2.54 0.97; O -0.43 -2.60 2.02; O -1.04 -1.67 -2.75; O 0.67 1.90 2.91"}, "highest_top": {"distance_from_the_lowest_site_Å": 7.5, "film's_bonds_changed_since_then": "none", "neighbours_Å": "O 2.45, O 2.53, O 2.62", "guest's_Bader_charge_e": 0.12, "cell's_moment_μB": 1.0, "guest's_Hirshfeld_moment_μB": 1.1, "highest_filled_level": {"over_the_film's_valence_edge_eV": 4.58, "share_on_the_guest": 0.78}, "lowest_empty_level": {"over_the_film's_valence_edge_eV": 5.64, "share_on_the_guest": 0.37}, "film's_strain_energy_eV": 0.21, "atoms_within_3.6_Å_of_the_guest_xyz": "O -1.10 -1.53 -1.56; O -2.14 0.85 -1.06; O 1.09 2.33 0.51; Si -2.13 -0.38 -2.11; O -1.20 2.90 0.34; B -0.90 -1.30 2.74; B 0.07 3.26 0.66; O 2.16 1.83 -1.86; Si -2.22 2.45 -0.81; O -0.19 -0.33 3.39; Si 2.47 2.37 -0.36; O -0.30 -2.49 2.38"}, "hops": [{"top_eV": 0.35, "neighbours_at_the_top_Å": "B 2.14, O 2.25, O 2.30", "next_site_eV": 0.14, "neighbours_there_Å": "B 2.13, O 2.24, B 2.26, O 2.26", "guest_moves_Å": 1.6, "film's_largest_move_Å": 0.3, "lesser_sites_passed": 1}, {"top_eV": 0.94, "neighbours_at_the_top_Å": "O 2.37, O 2.46, O 2.60", "next_site_eV": 0.14, "neighbours_there_Å": "B 2.06, O 2.08, O 2.11", "guest_moves_Å": 4.2, "film's_largest_move_Å": 0.4, "lesser_sites_passed": 2}, {"top_eV": 0.69, "neighbours_at_the_top_Å": "B 2.13, O 2.21, O 2.23, O 2.26", "next_site_eV": 0.41, "neighbours_there_Å": "O 2.07, O 2.19, B 2.19", "guest_moves_Å": 2.3, "film's_largest_move_Å": 0.4}, {"top_eV": 0.57, "top_is": "the highest point of a pull or a band, as no saddle converged", "neighbours_at_the_top_Å": "O 2.11, O 2.19", "next_site_eV": 0.39, "neighbours_there_Å": "B 2.07, O 2.16, O 2.37", "guest_moves_Å": 1.8, "film's_largest_move_Å": 0.4}, {"top_eV": 1.05, "neighbours_at_the_top_Å": "O 2.45, O 2.53, O 2.62", "next_site_eV": 0.52, "neighbours_there_Å": "O 2.14, O 2.29, Si 2.49", "guest_moves_Å": 3.3, "film's_largest_move_Å": 0.5, "lesser_sites_passed": 2}, {"top_eV": 0.85, "neighbours_at_the_top_Å": "O 2.15, O 2.33, O 2.49", "next_site_eV": 0.25, "neighbours_there_Å": "B 2.07, O 2.24, O 2.24", "guest_moves_Å": 2.7, "film's_largest_move_Å": 0.3, "lesser_sites_passed": 1}], "film's_bonds_changed_at_the_end": "none", "lasting_change_in_the_film_eV": 0.0}}, "cell 2": {"search": "184 pulls and 11 bands met 111 sites and 21 converged saddles, in 10,509 force calls, of which the last 4,228 gained little or nothing.", "barrier_eV": {"r²SCAN": 1.06, "r²SCAN+rVV10": 1.09, "PBEsol": 1.47, "HSE06": 0.82, "DD-PBE0": 0.73}, "r²SCAN": {"lowest_site": {"film's_bonds_changed": "none", "neighbours_Å": "B 2.12, O 2.13, B 2.18, O 2.29, O 2.31", "guest's_Bader_charge_e": 0.25, "cell's_moment_μB": 1.0, "guest's_Hirshfeld_moment_μB": 0.93, "highest_filled_level": {"over_the_film's_valence_edge_eV": 2.72, "share_on_the_guest": 0.82}, "lowest_empty_level": {"over_the_film's_valence_edge_eV": 4.41, "share_on_the_guest": 0.8}, "film's_strain_energy_eV": 1.19, "atoms_within_3.6_Å_of_the_guest_xyz": "B 1.60 1.38 0.00; O 0.34 2.10 0.10; B -1.04 -0.23 1.90; O 0.77 -1.90 -1.02; O -0.03 -1.23 1.96; O -2.30 -0.65 1.47; O 2.22 1.34 -1.24; O -0.96 -0.94 -2.66; B 2.00 -2.22 -0.44; O -0.95 0.87 2.73; Si 0.55 -1.55 -2.62; O 2.47 1.53 1.07; Si 1.56 -1.47 2.25; O 2.23 -2.04 0.88; Si 1.79 1.18 -2.77; O 1.60 -0.42 -3.10"}, "highest_top": {"distance_from_the_lowest_site_Å": 5.1, "film's_bonds_changed_since_then": "none", "neighbours_Å": "Si 2.33, O 2.35, O 2.46", "guest's_Bader_charge_e": 0.07, "cell's_moment_μB": 1.0, "guest's_Hirshfeld_moment_μB": 1.01, "highest_filled_level": {"over_the_film's_valence_edge_eV": 3.75, "share_on_the_guest": 0.88}, "lowest_empty_level": {"over_the_film's_valence_edge_eV": 4.87, "share_on_the_guest": 0.84}, "film's_strain_energy_eV": 0.92, "atoms_within_3.6_Å_of_the_guest_xyz": "Si -0.07 -0.67 -2.23; O -0.86 2.13 -0.51; O 1.24 -1.47 -1.53; O -1.49 -1.34 -1.69; O -0.09 1.96 2.06; O -0.08 0.92 -2.75; Si -0.27 2.96 0.79; Si -0.82 2.22 -2.17"}, "hops": [{"top_eV": 0.21, "top_is": "the highest point of a pull or a band, as no saddle converged", "neighbours_at_the_top_Å": "O 2.13, B 2.21, B 2.21, O 2.33", "next_site_eV": 0.05, "neighbours_there_Å": "B 2.05, O 2.19, O 2.19", "guest_moves_Å": 0.8, "film's_largest_move_Å": 0.6}, {"top_eV": 0.58, "neighbours_at_the_top_Å": "O 2.14, O 2.29", "next_site_eV": 0.36, "neighbours_there_Å": "B 2.12, O 2.22, O 2.34", "guest_moves_Å": 2.7, "film's_largest_move_Å": 0.4, "lesser_sites_passed": 2}, {"top_eV": 1.06, "neighbours_at_the_top_Å": "Si 2.33, O 2.35, O 2.46", "next_site_eV": 0.78, "neighbours_there_Å": "O 2.17, O 2.33, Si 2.42", "guest_moves_Å": 3.2, "film's_largest_move_Å": 0.4, "lesser_sites_passed": 1}, {"top_eV": 1.02, "neighbours_at_the_top_Å": "O 2.31, O 2.36", "next_site_eV": 0.29, "neighbours_there_Å": "B 2.07, O 2.09, O 2.30, O 2.66", "guest_moves_Å": 3.0, "film's_largest_move_Å": 0.3, "lesser_sites_passed": 1}, {"top_eV": 0.52, "neighbours_at_the_top_Å": "B 2.03, O 2.28, O 2.42", "next_site_eV": 0.1, "neighbours_there_Å": "B 2.06, O 2.17, O 2.22", "guest_moves_Å": 1.5, "film's_largest_move_Å": 0.3}, {"top_eV": 0.98, "neighbours_at_the_top_Å": "O 2.29, O 2.30, Si 2.47, O 2.55", "next_site_eV": 0.33, "neighbours_there_Å": "O 2.09, B 2.10, O 2.21", "guest_moves_Å": 3.6, "film's_largest_move_Å": 1.0, "lesser_sites_passed": 2}], "film's_bonds_changed_at_the_end": "none", "lasting_change_in_the_film_eV": 0.07}}}, "run_times": ["further relaxations at one charge, in r²SCAN at the searches' cutoff, in our DFT code, 2 runs (111 atoms): 202 to 226 s each on one H100.", "a stretch of the search for hops, in r²SCAN at the searches' cutoff, in our DFT code, 2 runs (111 atoms): 2,531 to 2,600 s each on one H100.", "bands that could complete a lower chain, in r²SCAN at the searches' cutoff, in our DFT code, 2 runs (111 atoms): 90 to 189 s each on one H100.", "single points in r²SCAN, with the search for lower states, in our DFT code, 7 runs (110 to 111 atoms): 41 to 669 s each on 8 vCPUs (AMD EPYC 9755).", "single points in r²SCAN, then r²SCAN+rVV10, then PBEsol, with the search for lower states, in our DFT code, 6 runs (111 atoms): 186 to 1,075 s each on 8 vCPUs (AMD EPYC 9755, Intel Xeon).", "single points in HSE06, then DD-PBE0, with the search for lower states, in our DFT code, 6 runs (111 atoms): 29 to 46 s each on one H100.", "relaxations of the film with the guest taken out, in r²SCAN at the searches' cutoff, in our DFT code, 2 runs (110 atoms): 201 to 260 s each on 4 vCPUs (AMD EPYC 9755)."]}